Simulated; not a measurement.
{"formula": "SrHfO3", "space_group": "Pnma", "property": "point defect", "of": {"defect": "F on O's site", "site": ["O", "4c", 0.4849, 0.25, 0.5694]}, "method": {"name": "r²SCAN supercell at one k-point, searched from several starting structures in PBEsol, relaxed in VASP, given its energies by single points in our DFT code, corrected for its size, and set against HSE06's band edges, with VASP's changes of energy in a larger supercell of 200 atoms", "program": "VASP 6.6.1 for the supercells' structures, with our DFT code for their energies, our DFT code for the band edges and the permittivity, and pydefect 0.10.1 for the correction", "known_error": "Twenty donors' levels were 0.15 eV from measured ones on average, but the seven deeper than 0.1 eV were 0.4 off and the worst 1.4; formation energies were 0.5 eV off for Schottky and Frenkel pairs, nearly all in halides, and a like calculation of neutral oxygen vacancies was 0.8 eV off; those tests had no larger supercell. All those tests but the oxygen vacancies' had VASP's energies for the supercells, and not our DFT code's. The cells weren't relaxed again in our DFT code, which would usually change the energies only slightly."}, "notes": ["The remaining notes are on the crystal's structure and ground state.", "The gap in r²SCAN is typically 20 to 30% too narrow, by our tests.", "With spin–orbit coupling a gap in r²SCAN is usually too narrow, so it needn't be nearer the real one than the gap without."], "caution": "Some of these results are doubtful; see the notes after them.", "structure": {"cell": {"a": 5.798, "b": 8.164, "c": 5.768}, "sites": [["Sr", "4c", 0.0264, 0.25, 0.4943], ["Hf", "4a", 0, 0, 0], ["O", "4c", 0.4849, 0.25, 0.5694], ["O", "8d", 0.2176, 0.5365, 0.7175]], "relaxed_in": "r²SCAN", "starting_structure": "a calculated one from the Materials Project"}, "values": {"host_band_gap_eV": 5.86, "stable_charges": [1, -1], "further_charges_may_be_stable": true, "transition_levels": [{"charges": "+1/-1", "above_valence_band_eV": 5.83, "below_conduction_band_eV": 0.03}], "formation_energy_with_fermi_level_at_valence_band_top_eV": {"+1": -3.91, "-1": 7.74}, "formation_energy_with_fermi_level_in_mid_gap_eV": -0.98, "growth_for_these_energies": {"favours_the_defect": "most", "chemical_potentials_from_elements_at_0_K_eV": {"F": -5.77, "O": -5.67}, "in_equilibrium_with": ["solid SrF₂ from the Materials Project", "solid HfO₂ from the Materials Project", "solid Hf₆O (structure by analogy)"]}}, "ground_state": {"method": "r²SCAN", "program": "our DFT code", "energy_above_hull_meV_per_atom": 0, "magnetic_order": "none"}, "notes_on_the_results": {"notes": ["Charges from +1 to −1 were calculated, in a supercell of 80 atoms whose images lie 11.5 Å apart. There, at one mean-value k-point, away from Γ, VASP relaxed 27 defect structures with PBEsol, and then, with r²SCAN, the best at each charge that the defect held. A relaxation stops, often at its first step in the second functional, once it is predicted to gain under 4 meV more in the first or 8 meV in the second, and that gain is counted. One that runs out of steps may have up to 50 meV left. The size correction (after Kumagai and Oba) uses a static permittivity of 27 to 31 by axis. Each of two sites of O had its own search through the charges. The numbers here are for the site O1, on which the defect costs least in r²SCAN, to within 0.05 eV, at a charge of +1.", "Aligned by the mean electrostatic potential, HSE06's valence-band top lies 0.72 eV below r²SCAN's, and its conduction-band bottom 0.36 eV above r²SCAN's, whose gap is 4.77 eV with the supercell's settings. These values leave out spin–orbit coupling, which narrows the ground state's gap by 0.11 eV. Unless it is said below, a deep level stays put while those edges move, so its depth changes by that edge's shift.", "The formation energies and levels are from single points in our DFT code with r²SCAN, at the same k-point, on the structures that VASP relaxed: the perfect cell's and the defect's at charges of +1 and −1. The elements' energies are our DFT code's too, as the chemical potentials are. The structures, the spins, the orbitals that decide which states count and the changes in the larger supercell are VASP's. So are r²SCAN's own gap and band edges above. Any other structure's energy is VASP's, plus the two codes' difference at the nearest of those charges.", "With r²SCAN, VASP also relaxed the states that are stable or nearly so in a larger supercell, of 200 atoms whose images lie 15.3 Å apart, and corrected them likewise. That changed their energies by −0.03 eV at +1 and −0.02 eV at −1. The results include those changes, while the structures and any other state's energy are the first cell's. Counting from the valence-band top, the first cell alone gave (+1/−1) at 5.82 eV.", "The level (+1/−1) takes more than one electron at once, but there the charge 0 lies 0.02 eV higher by a hydrogen-like estimate, so near that a negative U isn't shown.", "At a charge of +1, it has 2 Hf at 2.23 Å and 2 Sr at 2.57 to 2.79 Å, where O had 2 Hf at 2.08 Å and 2 Sr at 2.53 to 2.69 Å. At a charge of −1, it has 2 Hf at 2.25 Å, 2 Sr at 2.41 Å and 2 O at 2.52 Å, where O had 2 Hf at 2.08 Å and 2 Sr at 2.53 to 2.69 Å, and lies 1.0 Å off the site.", "The levels on the other site are only for information, and are from r²SCAN's energies in the first supercell, counted from HSE06's valence-band top. On O2 it costs 0.04 eV more in mid-gap, and has (+1/−1) at 5.81 eV.", "F₂ and O₂ are taken as no richer than at 1000 K and 1 bar, and all else is at 0 K. With the Fermi level less than 3.91 eV above the valence-band top its energy is below zero, so it would form until it had pushed the Fermi level back.", "The level (+1/−1) lies inside r²SCAN's own conduction band, and would leave the gap if it moved with that edge to HSE06's. The level (+1/−1) lies so near the conduction-band bottom that the charge −1 may not be stable. Only the nearest neighbours are listed, so longer bonds may be left out. An element's sites are numbered in the order in which the structure lists them. HSE06 often makes so wide a gap too narrow, by a few tenths of an eV or, in the widest, by over 2 eV, so levels may lie further from one edge or both than is given, and one just inside the true gap may be missed. The edges' error also passes into the formation energies of charged states, and of those with a shallow or localised carrier."]}, "run_times": {"this_property": ["Our DFT code, r²SCAN single point, 4 runs: from 7 s (20 atoms, 36 k-points) to 85 s (80 atoms, 1 k-point, charged cell) on 4 vCPUs, summing to 3.6 min.", "Our DFT code, HSE06 single point with band energies (20 atoms, 24 k-points, bands at 5 k-points): 2.0 min on 16 vCPUs (AMD EPYC).", "Our DFT code, r²SCAN single point with band energies (20 atoms, 64 k-points, bands at 4 k-points): 17 s on 4 vCPUs (AMD EPYC).", "Our DFT code, r²SCAN DFPT Γ-point phonons, permittivity and Born charges with their ground state (20 atoms, 36 k-points, further k-points of its own for the field's response): 66 s on 16 vCPUs (AMD EPYC).", "pydefect, finite-size charge corrections, 33 runs: 2 to 3 s each on 4 vCPUs, summing to 72 s.", "Its runs, timed or not, include those on the perfect crystal, and any on an element, but not those behind its hull of competing phases."]}}